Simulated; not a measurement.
{"formula": "Sc2Si2O7", "space_group": "C2/m", "property": "lattice thermal conductivity", "of": {"temperature_K": 600}, "method": {"name": "the phonons' Boltzmann equation with three-phonon, four-phonon and isotope scattering, and wave-like tunnelling between branches, on forces from r²SCAN", "program": "The DFT code, phono3py 4.13 and FourPhonon 1.3, with our own scripts for the force constants", "known_error": "In our test of r²SCAN near 300 K on 7 crystals with such strongly damped phonons, it was typically a factor of 1.4 from the measured value, and mostly too low."}, "notes": ["The conductivity is a mean over directions, for the perfect lattice as it is at 0 K, whether or not that survives to this temperature.", "The force constants were fitted to the forces in 128 randomly displaced supercells, with Born charges found by perturbation theory with r²SCAN.", "The strongest bonds set the cubic forces' share, which says little of a loosely held atom.", "The carriers' medians are weighted by the heat that each mode carries, and that of the free path needn't be the product of the other two. These medians follow whichever modes still carry the heat, so more scattering can raise them.", "Branches are counted from the lowest at each wavevector.", "The phonons' mesh has 770 wavevectors, and a listed mode's share of the heat is that of all its equivalent wavevectors together. The modes nearest Γ also stand for the longer waves that the mesh misses, so their shares, and those of the lowest frequencies, depend on the mesh. The four-phonon rates are sampled at random, so the lifetime and share of a mode that is scattered mostly that way can be far off.", "Tunnelling between branches is in the conductivity, and is left out of the shares of the heat and of the medians. Tunnelling isn't calculated again for any figure in grains, with one isotope or without four-phonon scattering.", "The grains' walls are taken to scatter every phonon.", "Wavevectors q are in the reciprocal axes of the conventional cell.", "The remaining notes are on the crystal's structure and ground state.", "The gap in r²SCAN is typically 20 to 30% too narrow, by our tests."], "caution": "Some of these results are doubtful; see the notes after them.", "values": {"conductivity_W_per_m_K": 4.8, "conductivity_by_axis_W_per_m_K": {"a": 5.0, "b": 4.5, "c": 5.1}, "isotopically_pure_conductivity_W_per_m_K": 4.8, "conductivity_in_100_nm_grains_W_per_m_K": 3.9, "lattice_thermal_diffusivity_mm2_per_s": 1.5, "isochoric_heat_capacity_MJ_per_m3_K": 3.15, "heat_carriers": {"median_free_path_nm": 14, "median_speed_km_per_s": 4.2, "median_lifetime_ps": 3.0, "percent_of_heat_capacity_that_carries_half_the_heat": 0.78}, "frequency_below_which_heat_is_carried_cm-1": {"50%": 94, "90%": 403}, "percent_of_heat_by_frequency_cm-1": {"0 to 100": 53, "100 to 200": 21, "200 to 300": 10, "300 to 400": 6, "400 to 500": 3, "500 to 600": 3, "over 600": 4}, "percent_of_heat_by_branch": {"1": 25, "2": 24, "3": 18, "4": 3, "5": 2, "6": 2, "7 to 33": 25}, "modes_that_carry_the_most_heat": [{"branch": 3, "at": "q = (0, 0, 1/11)", "equivalent_wavevectors": 2, "frequency_cm-1": 58, "speed_km_per_s": 8.7, "lifetime_ps": 17, "percent_of_heat": 4.2}, {"branch": 1, "at": "q = (1/7, 1/5, 0)", "equivalent_wavevectors": 4, "frequency_cm-1": 47, "speed_km_per_s": 4.5, "lifetime_ps": 22, "percent_of_heat": 3.0}, {"branch": 1, "at": "q = (0, 1/5, 1/11)", "equivalent_wavevectors": 4, "frequency_cm-1": 40, "speed_km_per_s": 4.0, "lifetime_ps": 23, "percent_of_heat": 2.5}, {"branch": 2, "at": "q = (1/7, 0, −1/11)", "equivalent_wavevectors": 2, "frequency_cm-1": 41, "speed_km_per_s": 4.6, "lifetime_ps": 33, "percent_of_heat": 2.5}, {"branch": 3, "at": "q = (0, 1/5, 0)", "equivalent_wavevectors": 2, "frequency_cm-1": 64, "speed_km_per_s": 7.5, "lifetime_ps": 9.8, "percent_of_heat": 2.3}, {"branch": 3, "at": "q = (1/7, 0, 0)", "equivalent_wavevectors": 2, "frequency_cm-1": 72, "speed_km_per_s": 9.4, "lifetime_ps": 6.2, "percent_of_heat": 2.1}, {"branch": 1, "at": "q = (0, 1/5, 0)", "equivalent_wavevectors": 2, "frequency_cm-1": 33, "speed_km_per_s": 4.2, "lifetime_ps": 22, "percent_of_heat": 1.7}, {"branch": 1, "at": "q = (0, 0, 1/11)", "equivalent_wavevectors": 2, "frequency_cm-1": 34, "speed_km_per_s": 5.2, "lifetime_ps": 18, "percent_of_heat": 1.6}], "heat_capacity_weighted_anharmonic_linewidth_percent_of_frequency": 4.2, "cubic_forces_at_classical_thermal_displacements_percent_of_harmonic": 19, "four_phonon_percent_of_heat_carrying_phonons_scattering": 22, "tunnelling_percent_of_conductivity": 15}, "structure": {"cell": {"a": 6.514, "b": 8.499, "c": 4.688, "beta": 102.8}, "sites": [["Sc", "4g", 0, 0.3097, 0], ["Si", "4i", 0.224, 0, 0.408], ["O", "2c", 0, 0, 0.5], ["O", "4i", 0.3939, 0, 0.7205], ["O", "8j", 0.236, 0.1576, 0.2132]], "relaxed_in": "r²SCAN", "starting_structure": "a measured one from the Crystallography Open Database"}, "measured": ["The measured thermal conductivity of the lattice is 9.3 W/(m K), at room temperature, by steady-state thermoreflectance, on a polycrystal (Toher et al., arXiv:2303.02540, 2023).", "Defects scatter too, so a real sample's value tends to lie below a perfect crystal's."], "ground_state": {"method": "r²SCAN", "program": "dft", "energy_above_hull_meV_per_atom": 0, "magnetic_order": "none"}, "notes_on_the_results": {"notes": ["The conductivity would be 32% higher without four-phonon scattering, and unchanged in the relaxation-time approximation.", "Our own correction for the longest sound waves, which phono3py's mesh samples poorly, gives 12% of the conductivity.", "At 600 K its phonons are strongly damped. Heat then also shifts their frequencies, which is left out, and can change the value by a third or more.", "A separate calculation of its harmonic spectrum, by frozen waves, found no imaginary mode at its own wavevectors."]}, "run_times": {"this_property": ["Drawing of randomly displaced supercells: 1 s on 4 vCPUs (AMD EPYC).", "r²SCAN single point, 42 runs: from 5 s (55 atoms, 2×2×2 k-mesh) to 16 s (55 atoms, 9 k-points) on 16 vCPUs, summing to 6.2 min.", "r²SCAN single point, 90 runs: from 7 s (33 atoms, 2×2×2 k-mesh) to 38 s (55 atoms, 6 k-points) on 4 vCPUs, summing to 21 min.", "r²SCAN DFPT permittivity and Born charges with their ground state (11 atoms, 80 k-points): 54 s on 16 vCPUs (AMD EPYC).", "phono3py and FourPhonon, phonon Boltzmann transport with three-phonon scattering and randomly sampled four-phonon processes, after a fit of force constants to given forces (11 atoms, 770 three-phonon q-points): 5.5 min on 16 vCPUs (Intel Xeon).", "Together these used 4.7 vCPU-hours."]}}